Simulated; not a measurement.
{"formula": "RuIr3", "space_group": "Pm-3m", "property": "electric field gradients and quadrupole couplings", "method": {"name": "r²SCAN", "program": "dft", "known_error": "These runs use's own PAW data, which differ from the ground state's."}, "notes": ["The gradients are for atoms at rest. Vzz is the tensor's principal value of largest size. A coupling is the size of eQVzz/h, for the isotope's tabulated quadrupole moment Q (Stone, IAEA, INDC(NDS)-0833, 2021).", "Spin–orbit coupling is left out, which can move the gradients at and beside Ir. In our tests it moved some heavy elements' by next to nothing, and Bi's in Bi₂Se₃ by over half."], "structure": {"cell": {"a": 3.827}, "sites": [["Ru", "1a", 0, 0, 0], ["Ir", "3c", 0, 0.5, 0.5]], "relaxed_in": "r²SCAN", "starting_structure": "a calculated one from the Alexandria database"}, "values": {"sites": {"Ru": {"Vzz_1e21_V_per_m2": 0.0}, "Ir": {"Vzz_1e21_V_per_m2": 0.38, "asymmetry": 0.0, "Vzz_axis": "along ⟨100⟩", "isotope": "191Ir", "quadrupole_coupling_size_MHz": 7.58, "highest_NQR_line_MHz": 3.79}}}, "ground_state": {"method": "r²SCAN", "program": "dft", "energy_above_hull_meV_per_atom": 3, "magnetic_order": "none"}, "notes_on_the_results": {"notes": ["Among the atoms of Ir, Vzz lies along 3 different directions.", "By Löwdin's projections in the DFT code, Ir's d orbitals hold 7.83 electrons, and dxy + dx²−y² − (dxz + dyz)/2 − dz² is +0.02, with z along the axis of Vzz. These counts move charge from anions to cations, so they compare only between sites with like neighbours, and to about 0.03 electron. A positive imbalance makes Vzz more positive, but uneven p orbitals, which aren't counted, often outweigh it.", "The gradient at Ir is less sure than the known error says."]}, "run_times": {"this_property": ["r²SCAN single point with electric field gradients (4 atoms, 19,652 k-points): 85 s on 4 vCPUs (Intel Xeon).", "r²SCAN single point with electric field gradients on a coarser k-mesh as a check (4 atoms, 6,750 k-points): 15 s on 4 vCPUs (Intel Xeon).", "r²SCAN single point (4 atoms, 3,456 k-points): 10 s on 4 vCPUs (AMD EPYC).", "Together these used 7.3 vCPU-minutes."]}}